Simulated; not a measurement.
{"formula": "CoRu4Al5", "space_group": "P4/mmm", "property": "magnetic ordering temperature, exchange couplings and magnons", "method": {"name": "r²SCAN linear response, with a classical Monte Carlo", "program": "The DFT code and UppASD 6.0.2"}, "notes": ["The spins are turned slightly, with all the electrons free to relax, and the energy is mapped on E = −Σ J e·e over pairs of unit vectors, so a positive J favours parallel spins.", "The Curie–Weiss temperature is much rougher than an ordering temperature, and can have the wrong sign where couplings compete.", "A coupling's neighbours are the number of such pairs that an atom of its first site has, on average.", "The remaining notes are on the crystal's structure and ground state.", "r²SCAN puts the magnetic metals Cr, Fe and Co too low in energy beside many of their compounds, so one that has been made can seem unstable, most of all where that element is among its competing phases.", "r²SCAN can give a metal moments that are too large, or that the real one lacks, and can choose the wrong order."], "caution": "Some of these results are doubtful; see the notes after them.", "values": {"neel_temperature_K": 81, "mean_field_temperature_K": 127, "curie_weiss_temperature_K": -136, "model_keeps_the_order": true, "magnon_bandwidth_meV": 238, "fastest_magnon_speed_km_per_s": 98, "mean_spins_with_what_they_induce_μB": {"Co": 0.57}, "chief_couplings": [{"pair": "Co–Co", "distance_Å": 2.96, "neighbours": 2, "spins": "parallel", "J_meV": 3.91}, {"pair": "Co–Co", "distance_Å": 2.96, "neighbours": 2, "spins": "opposed", "J_meV": -2.98}, {"pair": "Co–Co", "distance_Å": 4.19, "neighbours": 4, "spins": "opposed", "J_meV": -6.72}, {"pair": "Co–Co", "distance_Å": 5.92, "neighbours": 2, "spins": "parallel", "J_meV": 5.01}, {"pair": "Co–Co", "distance_Å": 5.92, "neighbours": 2, "spins": "parallel", "J_meV": -2.68}, {"pair": "Co–Co", "distance_Å": 6.62, "neighbours": 4, "spins": "parallel", "J_meV": -0.79}, {"pair": "Co–Co", "distance_Å": 6.62, "neighbours": 4, "spins": "opposed", "J_meV": -0.4}, {"pair": "Co–Co", "distance_Å": 8.88, "neighbours": 2, "spins": "opposed", "J_meV": -2.47}, {"pair": "Co–Co", "distance_Å": 8.88, "neighbours": 2, "spins": "parallel", "J_meV": 0.81}, {"pair": "Co–Co", "distance_Å": 9.36, "neighbours": 4, "spins": "opposed", "J_meV": -0.24}, {"pair": "Co–Co", "distance_Å": 9.36, "neighbours": 4, "spins": "opposed", "J_meV": -0.17}, {"pair": "Co–Co", "distance_Å": 11.85, "neighbours": 2, "spins": "parallel", "J_meV": -0.74}, {"pair": "Co–Co", "distance_Å": 11.85, "neighbours": 2, "spins": "parallel", "J_meV": -0.06}, {"pair": "Co–Co", "distance_Å": 15.05, "neighbours": 4, "spins": "parallel", "J_meV": -0.36}, {"pair": "Co–Co", "distance_Å": 15.05, "neighbours": 4, "spins": "opposed", "J_meV": -0.23}]}, "structure": {"cell": {"a": 2.961, "c": 14.755}, "sites": [["Co", "1a", 0, 0, 0], ["Ru", "2g", 0, 0, 0.1941], ["Ru", "2g", 0, 0, 0.3984], ["Al", "1d", 0.5, 0.5, 0.5], ["Al", "2h", 0.5, 0.5, 0.0948], ["Al", "2h", 0.5, 0.5, 0.2964]], "relaxed_in": "r²SCAN", "starting_structure": "a calculated one from the Alexandria database"}, "ground_state": {"method": "r²SCAN", "program": "dft", "energy_above_hull_meV_per_atom": 14, "magnetic_order": "antiferromagnetic"}, "notes_on_the_results": {"notes": ["The state that began with all its spins parallel has moments of quite other sizes, and lies 15 meV per spin above this order in r²SCAN, which is far less than in the model. So its spins don't follow the model, and none of these values can be relied on.", "In this calculation it is a metal.", "All of one atom's couplings add up to: Co +51.6 meV. In such a sum each counts as positive where it favours this order. The model fades them out between 12 and 24 Å, and each sum is of the faded ones, though the chief couplings are given whole. Pairs that the crystal's symmetry relates have different couplings in this order, which no Heisenberg model on a rigid lattice would give. One cause may be that the order strains the cell, so that the pairs' lengths differ from those listed by up to 0.02 Å. The couplings are therefore averaged for all but the magnons, and then add up to: Co +32.9 meV. In the model, parallel spins lie 34 meV per spin above this order, with the structure held.", "In the model this order is stable against every small turn, so no spiral, canting or other order lies lower.", "Moments this small change their size as they turn, which the model leaves out, so the temperatures may be wrong by a factor of two or more.", "The magnons are from linear spin-wave theory without anisotropy. The long waves' speed in the slowest direction couldn't be settled. The higher magnons would be broadened by the electrons' spin flips. The model holds these small moments at a fixed size, so its magnons may be far off.", "The response is on a k-mesh of 392 points, with a smearing of 0.1 eV.", "A metal's distant couplings converge slowly. In our test on 142 metals of up to 16 atoms, by the force theorem, a k-mesh 1.5 times as fine, with the couplings faded out by 36 Å, changed the mean-field temperature by a median 1%. It changed those stiffnesses and magnon speeds that we would give as values by a median 3%, and one in ten by over 14%, and it reversed the order's stability against small turns in 9 of the metals.", "The remaining notes are on the crystal's structure and ground state.", "In its magnetic order, a distortion strains the crystal by up to 0.3%, which is averaged out in the structure that is given."]}, "run_times": {"this_property": ["r²SCAN single point (20 atoms, 64 k-points, spin-polarised, light settings): 18 s on 4 vCPUs (Intel Xeon).", "r²SCAN single point with exchange couplings (20 atoms, 392 k-points, spin-polarised): 19 min on 16 vCPUs (Intel Xeon).", "UppASD, classical Heisenberg Monte Carlo temperature scan with the model's ground state and spin waves (2 spins and 470 couplings per cell, supercells of some thousands of spins): 3.2 min on 2 vCPUs (AMD EPYC).", "Together these used 5.3 vCPU-hours."]}}